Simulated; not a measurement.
{"formula": "Hf0.5Mg0.5Rh", "space_group": "Pm-3m", "property": "random alloy", "of": {"alloy": "Hf1-xMgxRh", "x": 0.5}, "method": {"name": "r²SCAN on a special quasirandom cell of 60 atoms, at 0 K and without the entropy of mixing", "program": "The DFT code, and icet 4.0 for the arrangement", "known_error": "We have no test on such alloys, and in our tests on eight alloys of two metals, the mixing energy missed the measured or fitted one by 17 meV per atom on average, and by 48 in Cu–Au."}, "notes": ["Neither end member was found to have moments, and the cell was calculated without spin.", "The distances are means over each shared site's 8 nearest atoms.", "The formation energy is relative to hcp Hf, hcp Mg and fcc Rh."], "caution": "Some of these results are doubtful; see the notes after them.", "values": {"mixing_energy_meV_per_atom": -200.3, "interaction_parameter_eV_per_shared_site": -1.602, "formation_energy_eV_per_atom": -0.871, "density_g_per_cm3": 10.61, "volume_Å3_per_atom": 15.99, "volume_above_vegards_law_percent": 0.2, "mean_nearest_neighbour_distances_Å": {"Hf–Rh": 2.74, "Mg–Rh": 2.76}}, "structure": {"cell": {"a": 3.174}, "sites": [[{"Hf": 0.5, "Mg": 0.5}, "1a", 0, 0, 0], ["Rh", "1b", 0.5, 0.5, 0.5]], "relaxed_in": "r²SCAN", "starting_structure": "one between the relaxed HfRh and MgRh, both begun in the structure of HfRh, which is a measured one from the Crystallography Open Database"}, "ground_state": {"method": "r²SCAN", "program": "dft", "energy_above_hull_meV_per_atom": 35}, "notes_on_the_results": {"notes": ["By a learned potential, HfRh would distort in this structure and gain 6 meV per atom. Its energy and volume leave that out, while the alloy's cell was free to distort, so the mixing energy may be too low, and the departure from Vegard's law may be the distortion's.", "Among measured and predicted phases the hull is of MgHfRh2 (Fm-3m), and lies 235 meV per atom below the end members in this structure, from which the mixing energy is taken.", "The mixing energy takes the end members on the cell's own k-points, and would be −200.6 meV per atom with them on their usual meshes. In our tests on small cells of metals, the k-points left errors of up to 4 meV per atom in the mixing energy.", "The structure is the supercell's average, in HfRh's symmetry, and the atoms lie up to 0.15 Å from its sites. A learned potential took the relaxation's first steps, and DFT finished it.", "The crystal lies 35 meV per atom above another structure of this formula, one from the Materials Project in space group Fm-3m. That structure has a formation energy of −0.906 eV per atom and 15.8 Å³ per atom, and is listed with 4 atoms in its primitive cell. On its own mesh of k-points, that structure's gap is zero in r²SCAN."]}, "run_times": {"this_property": ["r²SCAN single point, 9 runs: from 3 s (2 atoms, 1,458 k-points, light settings) to 20 s (4 atoms, 1,024 k-points, spin-polarised, light settings) on 4 vCPUs, summing to 70 s.", "r²SCAN relaxation, 2 runs (2 atoms): 6 s (2,916 k-points, 5 steps) and 16 s (6,912 k-points, 4 steps) on 4 vCPUs.", "r²SCAN single point with band energies (2 atoms, 1,372 k-points, bands at 204 k-points): 4 s on 4 vCPUs (Intel Xeon 6975P-C).", "r²SCAN single point with density of states (2 atoms, 4,000 k-points): 7 s on 4 vCPUs (Intel Xeon Platinum 8259CL).", "r²SCAN+SOC single point with density of states (2 atoms, 4,000 k-points): 14 s on 4 vCPUs (Intel Xeon 6975P-C).", "The learned potential PET-MAD, first guess at the structure, which DFT may not use (2 atoms): 15 s on 4 vCPUs (AMD EPYC).", "r²SCAN single point, 7 runs (2 atoms): from 4 s (500 k-points, spin-polarised) to 28 s (3,000 k-points) on 4 vCPUs (AMD EPYC), summing to 70 s.", "r²SCAN single point (60 atoms, 100 k-points): 4.5 min on 16 vCPUs (AMD EPYC).", "r²SCAN relaxation, 4 runs (2 atoms): from 5 s (1,372 k-points, 5 steps) to 9 s (6,750 k-points, 4 steps) on 4 vCPUs (AMD EPYC), summing to 25 s.", "r²SCAN relaxation (60 atoms, 48 k-points, 4 steps): 4.3 min on 16 vCPUs (AMD EPYC).", "r²SCAN single point with band energies (2 atoms, 1,458 k-points, bands at 231 k-points): 4 s on 4 vCPUs (AMD EPYC).", "The learned potential PET-MAD, relaxations of the shaken end members, with the choice of their supercell (60 atoms): 2.0 min on 4 vCPUs (AMD EPYC).", "icet and the learned potential PET-MAD, search for a special quasirandom structure, and its relaxation to start DFT from (60 atoms): 55 s on 4 vCPUs (AMD EPYC).", "Together these used 2.8 vCPU-hours.", "Of these, the runs added for a random alloy's supercell (methods run: r²SCAN, a learned potential) used 2.8 vCPU-hours.", "A calculation may also rest on runs that weren't added for it.", "Its runs, timed or not, include those on its pure end members."]}}